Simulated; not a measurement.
{"formula": "Yb6Fe23", "space_group": "Fm-3m", "property": "plasma frequency and Fermi velocity", "method": {"name": "r²SCAN", "program": "The DFT code and BoltzTraP2 26.3.1", "known_error": "In our tests on 28 metals, its plasma frequencies missed the measured ones by 13% in the median and were mostly too high, most of all in the magnets Fe and FeSn, at 1.7 and 2.6 times the measured."}, "notes": ["BoltzTraP2 interpolated the bands from 897 irreducible k-points. The sums over the Fermi surface are at 300 K, without spin–orbit coupling. The plasma frequency is Drude's, unscreened. All electrons are taken to have one mean free path λ, which isn't calculated. Correlations that make electrons heavier are left out.", "These are the figures of the magnetic order that is given, and can change much with that order.", "The remaining notes are on the crystal's structure and ground state.", "r²SCAN binds trivalent Yb too weakly, by about 0.6 eV for each Yb atom beyond its usual error, and divalent YbCl₂ by 0.4, in our tests against measurement. It also puts Yb's filled 4f levels too high, which narrows the gap of a compound of divalent Yb or closes it. r²SCAN puts the magnetic metals Cr, Fe and Co too low in energy beside many of their compounds, so one that has been made can seem unstable, most of all where that element is among its competing phases.", "r²SCAN can give a metal moments that are too large, or that the real one lacks, and can choose the wrong order."], "values": {"plasma_frequency_eV": 2.73, "rms_fermi_velocity_1e5_m_per_s": 1.69, "resistivity_times_mean_free_path_1e-16_ohm_m2": 21.5, "spin_polarisation_of_current_percent": 77}, "structure": {"cell": {"a": 12.016}, "sites": [["Yb", "24e", 0.2909, 0, 0], ["Fe", "4a", 0, 0, 0], ["Fe", "24d", 0, 0.25, 0.25], ["Fe", "32f", 0.1216, 0.1216, 0.1216], ["Fe", "32f", 0.3241, 0.3241, 0.3241]], "relaxed_in": "r²SCAN", "starting_structure": "a measured one from the Crystallography Open Database"}, "ground_state": {"method": "r²SCAN", "program": "dft", "energy_above_hull_meV_per_atom": 68, "magnetic_order": "ferromagnetic"}, "notes_on_the_results": {"notes": ["The mean plasma frequency is 2.56 eV for the majority spin and 0.93 eV for the minority spin, which add in squares. In these sums the two spins have 0.13 and 1.36 states per eV and atom, with root-mean-square velocities of 5.46 and 0.60 × 10⁵ m/s. With one relaxation time, the current's spin polarisation is 77%, in favour of the majority spin."]}, "run_times": {"this_property": ["r²SCAN single point with band energies, 30 runs (29 atoms, 6×6×6 k-mesh, spin-polarised): from 41 s (bands at 16 k-points) to 3.6 min (bands at 108 k-points) on 16 vCPUs (Intel Xeon), summing to 66 min.", "BoltzTraP2, band interpolation and Boltzmann transport, 6 runs (29 atoms): from 7 s (42 bands, 56 irreducible k-points) to 34 s (42 bands, 897 irreducible k-points) on 4 vCPUs (AMD EPYC), summing to 89 s.", "Together these used 18 vCPU-hours."]}}